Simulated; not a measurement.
{"material": "amorphous SiO₂/largely crystalline HfO₂ with an oxide layer of 50% B and 50% Sc, at 10.9×10¹⁴ cations/cm²", "family": "thinner and thicker dipole layers between amorphous silica and largely crystalline hafnia", "design": {"dopant": "Sc", "codopant": "B", "share": 50, "cations": 12}, "added_cations_1e14_per_cm2": {"B": 5.44, "Sc": 5.44}, "method": "Learned potentials made this structure. NEP89 quenched the two films, and PET-MAD relaxed them, and then, with every mass set to 25 u, melted the middle of the stack at 5000 K, held it at 3200 K for 4.5 ps, cooled it to 1400 K in 9 ps and then to 100 K, and relaxed it. r²SCAN at 500 eV (PAW, Γ point, dipole correction) then relaxed it for up to 12 steps, towards 0.12 eV/Å. Atoms tagged 0 stayed where the potentials put them, and those tagged 2 moved as one body. The undoped stacks' and crystalline oxides' values were calculated beforehand in the DFT code, with the same PAW files. A threshold shift is the vacuum step of a blank, which is the same stack with a layer of HfO₂, less this stack's. The blank's layer has as many cations as this one. What HSE06 adds to the blank is taken from a blank with eight. No cell was tested for whether bonds still join the silica to the hafnia.", "check_against_measurements": "At this dose the method failed its check. With La, Al and Y, mean shifts from the blank were 0.37 V off, where predicting no shift gives 0.29, though the three came out in the measured order. From the stack with no layer, which wasn't the check's zero, they were 0.20 V off. The measured values were interpolated or scaled from other doses, and the other elements and quantities are unchecked at this one. No measured shift was compared for B. Measured with Sc alone, in other stacks: −0.05 V for a whole film of its oxide, with fixed charge taken out (Adachi et al., ECS Transactions 11(4), 157, 2007).", "limits": "There is no silicon channel, gate metal or fixed charge, and the layer was put at the interface by hand. The potentials have no explicit long-range electrostatics. PET-MAD's energies favour large dipoles more than r²SCAN's do, so it probably exaggerates differences between layers. The slab's free faces can set its gap. The melt's height is fixed by an assumed volume for each oxide, which the added thickness mostly repeats.", "note": "This is one small glass. Its step scatters from glass to glass by 0.6 to 1.2 V, depending on the layer, so only the mean of many is a prediction. A state's shares are as the DFT code divides it among the atoms, and another division would give other shares.", "zero_of_the_shifts": "The blank only adds HfO₂ to HfO₂, which should shift nothing, yet its vacuum step lies 0.41 ± 0.05 V from that of the stack with no layer, for an unknown cause. So the zero of these shifts is unsure by about that much, and those from the blank were mostly more negative than the measured ones. This layer's mean shift is negative from the blank and positive from the stack with no layer, so the calculation doesn't show which way it moves a threshold.", "threshold_shift_of_all_cells_V": {"mean": -0.246, "standard_error": 0.081, "cells": 127, "mean_from_the_stack_with_no_layer": 0.161}, "r2SCAN": {"vacuum_step_hafnia_less_silica_eV": -2.492, "slab_gap_eV": 3.95, "highest_filled_state_shares": {"O": 0.94, "Si": 0.02, "Hf": 0.01, "Sc": 0.02, "B": 0.02}, "lowest_empty_state_shares": {"O": 0.35, "Si": 0.0, "Hf": 0.52, "Sc": 0.13, "B": 0.0}, "threshold_shift_V": 0.601, "largest_force_left_eV_per_angstrom": 0.106, "dopants": {"B": {"effective_coordination_number": 2.77, "oxygen_bond_angstrom": 1.35, "share_of_its_oxygens_on_Si": 0.29, "share_of_its_oxygens_on_Hf": 0.21}, "Sc": {"effective_coordination_number": 4.2, "oxygen_bond_angstrom": 2.042, "share_of_its_oxygens_on_Si": 0.33, "share_of_its_oxygens_on_Hf": 0.56}}, "Si_O_Si_bridges": 42, "oxygens_on_one_Si": 12, "O_O_bonds": 0}, "structure_from_the_learned_potentials": {"cell_angstrom": [10.5, 10.5, 30.0], "elements": "O Si O O O O O O Si Si O O O Si O O O Si O O Si O O O Si Si O Si Si Si Si O O O O O O Si Si O Si O Si O O O O O Si Si O O O Si O O O Si O O Si O Si O O Si Si O O O O O Hf O O O Hf O O O O O O O O O Hf O Hf O O O O O O O Hf O O O O O Hf O Hf O O O Hf O Hf Hf Hf O O O Hf O Hf Hf O O O Hf Hf O Hf O Hf O O Hf O O O Hf O Hf Hf Hf O Hf O O Sc Sc O O B O O O O O O O B Sc B O Sc O B O O O Sc O Sc B O B O O", "tags": "110000110001111101010001101100011000100010010101110001001001010101101000212111222211222212122122111221111212222212121111211221222122111112122111111111111111111111111111111111", "positions_angstrom": [[9.118, 5.638, 12.658], [0.768, 1.158, 9.489], [7.84, 9.416, 5.906], [8.157, 5.403, 7.695], [1.144, 0.239, 6.153], [3.814, 4.537, 5.893], [6.554, 8.866, 10.758], [6.658, 0.888, 9.998], [5.002, 1.686, 6.428], [2.759, 5.348, 6.856], [5.724, 2.92, 5.682], [3.701, 1.437, 11.838], [4.325, 10.115, 10.006], [3.194, 0.037, 11.123], [6.548, 5.227, 12.264], [4.416, 6.716, 12.772], [7.448, 3.324, 9.204], [7.644, 5.974, 13.142], [1.737, 1.59, 8.275], [2.982, 9.415, 12.228], [8.158, 5.497, 6.068], [0.932, 2.723, 5.955], [3.029, 6.828, 6.274], [9.18, 4.877, 10.157], [9.882, 9.601, 12.055], [9.995, 9.21, 8.958], [9.904, 8.85, 10.571], [9.468, 4.347, 11.693], [6.322, 9.556, 6.472], [4.019, 7.942, 6.89], [8.679, 4.283, 8.746], [5.048, 5.756, 10.308], [7.362, 7.578, 13.24], [1.177, 5.092, 6.755], [6.14, 9.698, 8.09], [0.122, 8.522, 5.91], [8.668, 3.083, 12.268], [4.744, 5.787, 8.752], [5.435, 4.437, 6.137], [9.903, 0.354, 9.008], [4.98, 5.496, 11.917], [5.652, 0.36, 5.812], [0.051, 3.935, 6.533], [4.196, 4.122, 12.331], [9.838, 3.474, 7.927], [5.077, 3.007, 10.225], [8.956, 8.503, 7.946], [1.765, 0.262, 10.394], [0.559, 8.529, 14.727], [6.207, 2.302, 9.329], [4.578, 7.365, 8.327], [5.369, 8.294, 6.058], [9.338, 4.465, 5.579], [6.902, 8.968, 12.372], [8.583, 6.984, 5.668], [2.973, 9.179, 6.799], [0.285, 2.482, 10.277], [1.333, 9.26, 6.756], [5.412, 1.902, 7.974], [0.607, 4.226, 11.781], [9.041, 8.372, 6.324], [5.673, 9.469, 13.236], [1.845, 1.586, 6.655], [0.122, 8.673, 13.175], [5.596, 4.886, 7.699], [3.855, 2.938, 11.268], [5.911, 9.962, 9.694], [3.397, 1.702, 6.246], [1.405, 7.178, 17.767], [3.217, 5.222, 8.439], [0.969, 8.95, 8.313], [6.674, 5.241, 5.438], [6.407, 7.756, 24.135], [2.89, 9.651, 17.227], [10.364, 6.018, 24.509], [3.867, 6.078, 20.856], [5.249, 0.753, 20.292], [0.425, 9.789, 15.773], [2.306, 9.514, 24.556], [5.11, 9.505, 24.505], [2.624, 4.258, 22.732], [10.405, 4.27, 22.545], [4.229, 9.533, 20.92], [3.94, 2.436, 20.904], [2.306, 6.008, 24.55], [7.88, 0.76, 22.744], [6.406, 0.757, 24.132], [7.552, 9.51, 24.562], [2.592, 5.881, 19.039], [10.411, 0.761, 22.549], [3.967, 7.398, 18.61], [10.356, 2.521, 24.499], [2.63, 0.759, 22.741], [7.61, 9.356, 16.649], [5.161, 7.751, 22.547], [7.883, 7.764, 22.751], [0.1, 7.911, 20.421], [10.347, 0.605, 12.337], [9.31, 9.493, 20.949], [5.153, 4.256, 22.539], [2.3, 2.513, 24.551], [4.149, 1.243, 18.652], [2.607, 2.562, 19.088], [1.169, 6.182, 20.438], [3.165, 7.732, 16.653], [10.413, 7.775, 22.556], [5.079, 1.381, 15.812], [7.877, 4.265, 22.739], [3.744, 6.008, 23.022], [7.547, 2.51, 24.55], [8.995, 6.014, 23.035], [1.156, 4.262, 24.129], [5.101, 4.222, 20.464], [5.159, 0.752, 22.544], [9.597, 0.427, 18.676], [5.109, 6.001, 24.501], [7.965, 6.222, 19.233], [8.891, 4.327, 18.996], [5.107, 7.832, 20.215], [7.813, 9.623, 18.846], [5.105, 2.509, 24.498], [9.442, 7.824, 18.772], [1.233, 2.334, 20.533], [1.162, 7.764, 24.139], [1.157, 0.762, 24.133], [9.21, 6.071, 20.892], [3.746, 9.509, 23.027], [7.552, 6.007, 24.56], [8.99, 2.514, 23.025], [1.3, 4.236, 18.84], [10.362, 9.522, 24.52], [3.74, 2.51, 23.021], [10.282, 4.659, 16.302], [7.854, 6.571, 17.227], [6.17, 5.754, 19.812], [0.985, 10.199, 17.63], [9.236, 2.45, 20.799], [6.402, 4.258, 24.127], [10.494, 0.708, 20.485], [8.999, 9.514, 23.039], [2.631, 7.761, 22.744], [10.437, 4.245, 20.347], [5.422, 5.482, 15.936], [3.818, 4.224, 18.941], [6.894, 7.616, 15.802], [3.978, 8.456, 13.521], [4.95, 8.315, 15.869], [5.67, 9.623, 18.785], [6.382, 4.733, 15.277], [10.17, 2.705, 14.738], [10.046, 7.416, 15.338], [4.133, 3.504, 16.218], [1.136, 9.583, 19.739], [7.392, 0.988, 17.474], [2.46, 3.328, 10.569], [8.275, 9.838, 12.472], [5.174, 2.694, 15.743], [9.019, 1.538, 13.455], [1.145, 3.349, 10.894], [7.12, 8.017, 19.94], [8.009, 2.259, 19.069], [6.308, 3.387, 15.228], [10.238, 3.685, 15.507], [7.264, 0.566, 20.112], [7.372, 5.542, 14.73], [3.215, 5.636, 16.76], [4.763, 10.498, 17.171], [6.306, 2.833, 19.799], [10.061, 6.541, 16.995], [7.74, 0.284, 16.303], [2.171, 8.06, 14.854], [4.223, 4.856, 16.331], [8.131, 0.718, 15.13], [1.496, 1.516, 17.812]]}, "structure_after_r2SCAN": {"cell_angstrom": [10.5, 10.5, 30.0], "elements": "O Si O O O O O O Si Si O O O Si O O O Si O O Si O O O Si Si O Si Si Si Si O O O O O O Si Si O Si O Si O O O O O Si Si O O O Si O O O Si O O Si O Si O O Si Si O O O O O Hf O O O Hf O O O O O O O O O Hf O Hf O O O O O O O Hf O O O O O Hf O Hf O O O Hf O Hf Hf Hf O O O Hf O Hf Hf O O O Hf Hf O Hf O Hf O O Hf O O O Hf O Hf Hf Hf O Hf O O Sc Sc O O B O O O O O O O B Sc B O Sc O B O O O Sc O Sc B O B O O", "tags": "110000110001111101010001101100011000100010010101110001001001010101101000212111222211222212122122111221111212222212121111211221222122111112122111111111111111111111111111111111", "positions_angstrom": [[9.198, 5.697, 12.601], [0.773, 1.159, 9.486], [7.84, 9.416, 5.906], [8.157, 5.403, 7.695], [1.144, 0.239, 6.153], [3.814, 4.537, 5.893], [6.566, 8.839, 10.712], [6.7, 0.875, 9.986], [5.002, 1.686, 6.428], [2.759, 5.348, 6.856], [5.724, 2.92, 5.682], [3.7, 1.414, 11.851], [4.35, 10.138, 9.987], [3.205, 0.035, 11.088], [6.643, 5.211, 12.11], [4.552, 6.666, 12.8], [7.448, 3.324, 9.204], [7.696, 5.957, 13.031], [1.737, 1.59, 8.275], [2.992, 9.38, 12.156], [8.158, 5.497, 6.068], [0.932, 2.723, 5.955], [3.029, 6.828, 6.274], [9.211, 4.911, 10.124], [9.888, 9.577, 11.948], [9.995, 9.21, 8.958], [9.861, 8.787, 10.515], [9.556, 4.406, 11.641], [6.322, 9.556, 6.472], [4.019, 7.942, 6.89], [8.679, 4.283, 8.746], [5.011, 5.745, 10.308], [7.384, 7.561, 13.176], [1.177, 5.092, 6.755], [6.14, 9.698, 8.09], [0.122, 8.522, 5.91], [8.76, 3.15, 12.233], [4.744, 5.787, 8.752], [5.435, 4.437, 6.137], [9.903, 0.354, 9.008], [5.044, 5.45, 11.894], [5.652, 0.36, 5.812], [0.051, 3.935, 6.533], [4.278, 4.081, 12.357], [9.838, 3.474, 7.927], [5.12, 2.974, 10.248], [8.956, 8.503, 7.946], [1.782, 0.25, 10.36], [0.574, 8.456, 14.498], [6.226, 2.284, 9.317], [4.578, 7.365, 8.327], [5.369, 8.294, 6.058], [9.338, 4.465, 5.579], [6.934, 8.967, 12.306], [8.583, 6.984, 5.668], [2.973, 9.179, 6.799], [0.34, 2.505, 10.273], [1.333, 9.26, 6.756], [5.412, 1.902, 7.974], [0.688, 4.294, 11.72], [9.041, 8.372, 6.324], [5.727, 9.46, 13.196], [1.845, 1.586, 6.655], [0.161, 8.592, 12.961], [5.596, 4.886, 7.699], [3.902, 2.91, 11.284], [5.928, 9.965, 9.676], [3.397, 1.702, 6.246], [1.367, 7.183, 17.526], [3.217, 5.222, 8.439], [0.969, 8.95, 8.313], [6.674, 5.241, 5.438], [6.371, 7.748, 23.777], [2.858, 9.631, 16.942], [10.328, 6.009, 24.15], [3.823, 6.054, 20.524], [5.21, 0.741, 19.936], [0.418, 9.758, 15.47], [2.269, 9.505, 24.198], [5.074, 9.497, 24.147], [2.588, 4.25, 22.374], [10.368, 4.261, 22.187], [4.168, 9.524, 20.577], [3.892, 2.43, 20.547], [2.27, 6.0, 24.191], [7.844, 0.751, 22.386], [6.37, 0.748, 23.774], [7.516, 9.502, 24.203], [2.552, 5.859, 18.741], [10.375, 0.752, 22.19], [3.944, 7.367, 18.312], [10.32, 2.513, 24.141], [2.594, 0.75, 22.382], [7.6, 9.371, 16.358], [5.125, 7.742, 22.188], [7.846, 7.755, 22.392], [0.078, 7.905, 20.062], [10.387, 0.568, 12.189], [9.266, 9.482, 20.586], [5.117, 4.247, 22.181], [2.264, 2.504, 24.192], [4.123, 1.234, 18.3], [2.582, 2.554, 18.724], [1.12, 6.16, 20.135], [3.15, 7.704, 16.406], [10.376, 7.766, 22.198], [4.985, 1.347, 15.45], [7.84, 4.256, 22.38], [3.708, 5.999, 22.664], [7.511, 2.502, 24.192], [8.958, 6.005, 22.676], [1.12, 4.254, 23.77], [5.063, 4.207, 20.104], [5.123, 0.744, 22.186], [9.541, 0.436, 18.328], [5.073, 5.993, 24.142], [7.911, 6.217, 18.904], [8.88, 4.343, 18.624], [5.076, 7.825, 19.89], [7.782, 9.609, 18.555], [5.069, 2.5, 24.139], [9.404, 7.801, 18.451], [1.198, 2.311, 20.169], [1.126, 7.755, 23.78], [1.121, 0.754, 23.775], [9.16, 6.054, 20.55], [3.71, 9.501, 22.669], [7.516, 5.998, 24.201], [8.954, 2.505, 22.667], [1.268, 4.234, 18.518], [10.326, 9.513, 24.161], [3.704, 2.501, 22.662], [10.41, 4.614, 15.986], [7.812, 6.586, 16.924], [6.122, 5.751, 19.477], [0.96, 10.198, 17.306], [9.19, 2.454, 20.448], [6.366, 4.249, 23.769], [10.452, 0.713, 20.132], [8.962, 9.505, 22.681], [2.595, 7.753, 22.385], [10.394, 4.245, 19.996], [5.35, 5.44, 15.704], [3.798, 4.213, 18.584], [6.88, 7.642, 15.501], [4.023, 8.436, 13.413], [4.917, 8.33, 15.639], [5.637, 9.608, 18.488], [6.326, 4.699, 15.065], [10.442, 2.562, 14.55], [10.039, 7.369, 15.112], [4.029, 3.468, 15.88], [1.094, 9.594, 19.41], [7.26, 0.982, 17.191], [2.534, 3.336, 10.564], [8.306, 9.821, 12.412], [5.081, 2.665, 15.411], [9.112, 1.549, 13.307], [1.216, 3.378, 10.861], [7.085, 8.002, 19.632], [7.965, 2.245, 18.72], [6.235, 3.359, 14.958], [10.447, 3.592, 15.255], [7.228, 0.568, 19.802], [7.361, 5.49, 14.584], [3.127, 5.604, 16.462], [4.746, 10.472, 16.825], [6.271, 2.825, 19.455], [10.047, 6.457, 16.731], [7.7, 0.296, 16.044], [2.166, 7.987, 14.632], [4.134, 4.816, 16.034], [8.158, 0.784, 14.923], [1.456, 1.517, 17.465]]}, "run_times": ["melt and quench of 2 cells with the learned potential PET-MAD, 64 runs (174 atoms): 3,039 to 5,379 s each on 4 vCPUs (AMD EPYC).", "r²SCAN relaxation, 127 runs (174 atoms): 98 to 826 s each on 16 vCPUs (AMD EPYC, Intel Xeon).", "HSE06 single point, 4 runs (174 atoms): 584 to 919 s each on 16 vCPUs (AMD EPYC, Intel Xeon)."]}